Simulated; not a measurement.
{"formula": "Ba2SbTeSe5", "space_group": "Cmc2_1", "property": "Mössbauer parameters", "of": {"nucleus": "121Sb"}, "method": {"name": "r²SCAN+rVV10", "program": "dft", "known_error": "In our tests its isomer shifts missed 16 measured ones by 0.5 mm/s on average, and its quadrupole couplings missed 83 measured ones of various elements, three of them Sb's, by 10% in the median."}, "notes": ["The parameters are for atoms at rest. Velocities are for the γ ray of 37.13 keV. The coupling is eQVzz, for the ground level's tabulated quadrupole moment Q of −543 mb (Stone, IAEA, INDC(NDS)-0833, 2021).", "The isomer shift is against InSb, from the density at the nucleus by a straight line that is fitted to the measured shifts of 16 sites. In our tests that line put InSb itself at +0.47 mm/s, and not at zero. How well it ranks similar crystals hasn't been tested.", "Spin–orbit coupling is left out, which can move the gradients at and beside Sb and Te. In our tests it moved some heavy elements' by next to nothing, and Bi's in Bi₂Se₃ by over half."], "structure": {"cell": {"a": 5.017, "b": 17.904, "c": 12.528}, "sites": [["Ba", "4a", 0, 0.107, 0], ["Ba", "4a", 0, 0.134, 0.3628], ["Sb", "4a", 0, 0.4407, 0.2573], ["Te", "4a", 0, 0.2167, 0.6397], ["Se", "4a", 0, 0.031, 0.6917], ["Se", "4a", 0, 0.2913, 0.0524], ["Se", "4a", 0, 0.3186, 0.3624], ["Se", "4a", 0, 0.3571, 0.6794], ["Se", "4a", 0, 0.4819, 0.9299]], "relaxed_in": "r²SCAN+rVV10", "starting_structure": "a calculated one from the Alexandria database"}, "values": {"sites": {"Sb": {"isomer_shift_mm_per_s": -3.31, "quadrupole_coupling_mm_per_s": 5.04, "Vzz_1e21_V_per_m2": -11.5, "asymmetry": 0.23, "Vzz_axis": "at 43° to its shortest bond (to Se)"}}}, "ground_state": {"method": "r²SCAN+rVV10", "program": "dft", "energy_above_hull_meV_per_atom": 54, "magnetic_order": "none"}, "notes_on_the_results": {"notes": ["By Löwdin's projections, Sb's valence shell holds 1.71 s and 2.60 p electrons, of which the p orbital along the axis of Vzz holds 0.93 electrons, and the two across it 0.84 each on average. These counts move charge from anions to cations, so they compare only between sites with like neighbours, and to about 0.03 electron. In our tests an imbalance of under 0.2 electron followed the gradient poorly. In a few test crystals an s electron was worth about −19 mm/s of shift, and a p electron +1."]}, "run_times": {"this_property": ["r²SCAN+rVV10 single point with electric field gradients, 2 runs (18 atoms): 50 s (160 k-points) and 71 s (432 k-points) on 16 vCPUs (AMD EPYC).", "r²SCAN+rVV10 single point (18 atoms, 160 k-points): 64 s on 16 vCPUs (AMD EPYC).", "Together these used 49 vCPU-minutes."]}}